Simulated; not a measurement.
{"formula": "K6Te2Se", "space_group": "Immm", "property": "spin–orbit splittings at the band edges", "method": {"name": "r²SCAN with spin–orbit coupling", "program": "dft", "known_error": "In our tests on 11 semiconductors with no atom heavier than tellurium, r²SCAN's split-off energies were typically 5% under the measured ones (in Carrier and Wei, arXiv:cond-mat/0403409), while its gaps are usually too narrow, and its spin splittings have had only one test against measurement (Sakano et al., arXiv:1205.3005)."}, "notes": ["The bands, and so the gap, were made self-consistent with spin–orbit coupling, with no atom moved.", "The crystal has an inversion, which with time reversal keeps every level twofold, so no band's spins are split.", "Coordinates of k are in the reciprocal axes of the conventional cell.", "The remaining notes are on the crystal's structure and ground state.", "The gap in r²SCAN+rVV10 is typically 20 to 30% too narrow, by our tests.", "With spin–orbit coupling a gap in r²SCAN+rVV10 is usually too narrow, so it needn't be nearer the real one than the gap without."], "structure": {"cell": {"a": 5.625, "b": 7.97, "c": 16.844}, "sites": [["K", "4g", 0, 0.2646, 0], ["K", "8l", 0, 0.2427, 0.3389], ["Te", "4i", 0, 0, 0.1654], ["Se", "2c", 0.5, 0.5, 0]], "relaxed_in": "r²SCAN+rVV10", "starting_structure": "a calculated one from the Alexandria database"}, "values": {"r²SCAN_gap_without_the_coupling_eV": 2.56, "r²SCAN_gap_with_the_coupling_eV": 2.38, "valence_top_at": "near k = (0, 0.37, 0.96)", "conduction_bottom_at": "Γ", "valence_spin_splitting_meV": 0, "valence_spin_splitting_coefficient_α_eV_Å": 0, "conduction_spin_splitting_meV": 0, "conduction_spin_splitting_coefficient_α_eV_Å": 0}, "ground_state": {"method": "r²SCAN+rVV10", "program": "dft", "energy_above_hull_meV_per_atom": 6, "magnetic_order": "none"}, "notes_on_the_results": {"notes": ["Without the coupling, neither edge is a threefold level that lies clear of the other bands, so no split-off energy is given."]}, "run_times": {"this_property": ["r²SCAN single point, 2 runs (9 atoms): 6 s (24 k-points) and 12 s (120 k-points) on 4 vCPUs (Intel Xeon).", "r²SCAN single point with band energies, 2 runs (9 atoms, 24 k-points): 11 s (bands at 10 k-points) and 21 s (bands at 45 k-points) on 4 vCPUs (Intel Xeon).", "r²SCAN+SOC single point with band energies (9 atoms, 24 k-points, with a search for the band edges over many further k-points): 17 s on 16 vCPUs (Intel Xeon).", "Together these used 7.9 vCPU-minutes."]}}